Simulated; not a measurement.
{"series": "Exchange of hydroxide, oxide or water for H₂O₂, to give M(VI) with 2 × peroxide, at a net charge of −2", "what_changes": "the element M", "about": "These values are gathered from the members' own records, and the series may have further members that aren't given here. A pair of members is compared in the methods that have both. The methods disagree on it if two put it in opposite orders, each by more than any stated margin, and it's otherwise too close to tell if one is within that margin. Signs are counted likewise. A percentage is null where the mean size is within the margin. Agreement between methods doesn't show that they're right.", "quantities": [{"quantity": "log₁₀ K of exchange, with 12 outer waters", "methods_and_checks": ["Single points in def2-TZVPD and SMD water, with any CCSD(T) in a local approximation (DLPNO) and near its basis limit, on B3LYP-D4's structures and vibrations of the lowest forms that a learned potential proposed, at 25 °C. Any CCSD(T) has ωB97M-V's outer waters. All methods share their arrangements, which scatter by about 6 kJ/mol a solute, so small differences between members may be chance. We found too few measured constants of this sort to check it. As a rough guide, this is the check of our binding constants. Against 553 binding constants that were measured, or follow from measured constants, ωB97M-V's values with 12 outer waters were 2.5 powers of ten off on average (50% of their mean size), with a mean error of +1.8.", "The local approximation can err more for a metal's oxo ions than for other species. On seven such reactions it was within 0.04 eV of canonical CCSD(T) for four, and off by 1.0, 2.2 and 2.3 powers of ten for the rest, the last being for HMnO₄'s pKa with no outer waters, which it puts at −2.0 against the canonical −4.3 (about 50% off)."], "members": [{"member": "Mo", "note": "[MoO₃(O₂)]²⁻ + H₂O₂ ⇌ [MoO₂(O₂)₂]²⁻ + H₂O.", "ωB97M-V": 5.4, "PBE0-D3(BJ)": 5.5, "r²SCAN-D4": 5.8, "CCSD(T)": 6.3}, {"member": "W", "note": "[WO₃(O₂)]²⁻ + H₂O₂ ⇌ [WO(O₂)₂(OH)₂]²⁻.", "ωB97M-V": 3.7, "PBE0-D3(BJ)": 1.4, "r²SCAN-D4": 4.3, "CCSD(T)": 2.8}], "agreement": {"margin": 0.5, "all methods": {"on_each_member's_sign": {"agree": 2, "disagree": 0}, "on_each_pair's_order": {"agree": 1, "disagree": 0}}, "PBE0-D3(BJ) against ωB97M-V": {"on_each_member's_sign": {"agree": 2, "disagree": 0}, "on_each_pair's_order": {"agree": 1, "disagree": 0}, "mean_difference": -1.1, "mean_absolute_difference_as_percent_of_the_mean_size": 26.4, "mean_absolute_difference_in_changes_between_members_as_percent_of_their_mean_size": 141.2}, "r²SCAN-D4 against ωB97M-V": {"on_each_member's_sign": {"agree": 2, "disagree": 0}, "on_each_pair's_order": {"agree": 1, "disagree": 0}, "mean_difference": 0.5, "mean_absolute_difference_as_percent_of_the_mean_size": 11.0, "mean_absolute_difference_in_changes_between_members_as_percent_of_their_mean_size": 11.8}, "CCSD(T) against ωB97M-V": {"on_each_member's_sign": {"agree": 2, "disagree": 0}, "on_each_pair's_order": {"agree": 1, "disagree": 0}, "mean_difference": 0.0, "mean_absolute_difference_as_percent_of_the_mean_size": 19.8, "mean_absolute_difference_in_changes_between_members_as_percent_of_their_mean_size": 105.9}}}, {"quantity": "log₁₀ K of exchange, with no outer waters", "methods_and_checks": ["Single points in def2-TZVPD and SMD water, with any CCSD(T) in a local approximation (DLPNO) and near its basis limit, on B3LYP-D4's structures and vibrations of the lowest forms that a learned potential proposed, at 25 °C. Each species' form was chosen by ωB97M-V, allowing for outer waters, and so needn't be its lowest without them, or in another method. We found too few measured constants of this sort to check it. As a rough guide, this is the check of our binding constants. Against 553 binding constants that were measured, or follow from measured constants, ωB97M-V's values with no outer waters were 9.3 powers of ten off on average (185% of their mean size), with a mean error of +9.3.", "The local approximation can err more for a metal's oxo ions than for other species. On seven such reactions it was within 0.04 eV of canonical CCSD(T) for four, and off by 1.0, 2.2 and 2.3 powers of ten for the rest, the last being for HMnO₄'s pKa with no outer waters, which it puts at −2.0 against the canonical −4.3 (about 50% off)."], "members": [{"member": "Mo", "note": "[MoO₃(O₂)]²⁻ + H₂O₂ ⇌ [MoO₂(O₂)₂]²⁻ + H₂O.", "ωB97M-V": 4.5, "PBE0-D3(BJ)": 4.3, "r²SCAN-D4": 5.7, "LC-ωPBE-D3(BJ)": 4.2, "CCSD(T)": 5.3}, {"member": "W", "note": "[WO₃(O₂)]²⁻ + H₂O₂ ⇌ [WO(O₂)₂(OH)₂]²⁻.", "ωB97M-V": 2.9, "PBE0-D3(BJ)": 1.1, "r²SCAN-D4": 4.3, "LC-ωPBE-D3(BJ)": 2.2, "CCSD(T)": 2.1}], "agreement": {"margin": 0.5, "all methods": {"on_each_member's_sign": {"agree": 2, "disagree": 0}, "on_each_pair's_order": {"agree": 1, "disagree": 0}}, "PBE0-D3(BJ) against ωB97M-V": {"on_each_member's_sign": {"agree": 2, "disagree": 0}, "on_each_pair's_order": {"agree": 1, "disagree": 0}, "mean_difference": -1.0, "mean_absolute_difference_as_percent_of_the_mean_size": 27.0, "mean_absolute_difference_in_changes_between_members_as_percent_of_their_mean_size": 100.0}, "r²SCAN-D4 against ωB97M-V": {"on_each_member's_sign": {"agree": 2, "disagree": 0}, "on_each_pair's_order": {"agree": 1, "disagree": 0}, "mean_difference": 1.3, "mean_absolute_difference_as_percent_of_the_mean_size": 35.1, "mean_absolute_difference_in_changes_between_members_as_percent_of_their_mean_size": 12.5}, "LC-ωPBE-D3(BJ) against ωB97M-V": {"on_each_member's_sign": {"agree": 2, "disagree": 0}, "on_each_pair's_order": {"agree": 1, "disagree": 0}, "mean_difference": -0.5, "mean_absolute_difference_as_percent_of_the_mean_size": 13.5, "mean_absolute_difference_in_changes_between_members_as_percent_of_their_mean_size": 25.0}, "CCSD(T) against ωB97M-V": {"on_each_member's_sign": {"agree": 2, "disagree": 0}, "on_each_pair's_order": {"agree": 1, "disagree": 0}, "mean_difference": 0.0, "mean_absolute_difference_as_percent_of_the_mean_size": 21.6, "mean_absolute_difference_in_changes_between_members_as_percent_of_their_mean_size": 100.0}}}, {"quantity": "the product's shortest bond from the centre to that ligand, in Å", "methods_and_checks": ["B3LYP-D4 in C-PCM water, with no outer waters. Each species' form was chosen by ωB97M-V, allowing for outer waters, and so needn't be its lowest without them, or in another method."], "members": [{"member": "Mo", "note": "In [MoO₂(O₂)₂]²⁻.", "B3LYP-D4": 1.945}, {"member": "W", "note": "In [WO(O₂)₂(OH)₂]²⁻.", "B3LYP-D4": 1.972}]}]}